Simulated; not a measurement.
{"formula": "K4CdPu3O12", "space_group": "Im-3m", "property": "effective masses", "method": {"name": "r²SCAN without spin–orbit coupling or phonons, as the bare bands' conductivity masses, averaged over each edge's carriers at 300 K", "program": "The DFT code and BoltzTraP2 26.3.1", "known_error": "We have no test on magnets or on bands as narrow as its electrons', whose masses depend strongly on the functional, and whose real carriers often hop as small polarons."}, "notes": ["The distance to the next band is the least at one k-point, among the states within 0.1 eV of the edge.", "A density-of-states mass is that of one band with both spins which would hold as many carriers.", "The moments are held in their order, which a real crystal may have lost at 300 K. Another order, even of nearly the same energy, can halve or double a heavy mass.", "The calculated cell is nearly 4 copies of a smaller one. That folds the bands, so the next band can be the same one, brought from another wavevector.", "In reality an actinide's 5f bands are much changed by spin–orbit coupling and by correlation, which are left out, so the figures for any edge that is made of them are only a rough guide.", "The remaining notes are on the crystal's structure and ground state.", "A partly filled 5f shell has several states in r²SCAN, and a calculation can end in one that is up to 0.1 eV per atom above the lowest, with another gap and another ranking of the magnetic orders.", "r²SCAN puts the filled 5f levels of plutonium too high and the empty ones too low, so the real gap may be much wider than r²SCAN's, as it was by 1.5 to 2 eV in our tests of three dioxides.", "The ground state's two gaps alone don't show whether spin–orbit coupling has inverted the bands.", "With spin–orbit coupling a gap in r²SCAN is usually too narrow, unless the bands are inverted, so it needn't be nearer the real one than the gap without.", "r²SCAN can choose the wrong magnetic order, or give one to a crystal that really has none."], "caution": "Some of these results are doubtful; see the notes after them.", "structure": {"cell": {"a": 8.471}, "sites": [["K", "8c", 0.25, 0.25, 0.25], ["Cd", "2a", 0, 0, 0], ["Pu", "6b", 0, 0.5, 0.5], ["O", "12d", 0.25, 0, 0.5], ["O", "12e", 0.2728, 0, 0]], "relaxed_in": "r²SCAN", "starting_structure": "a calculated one from the Alexandria database"}, "values": {"electron_mass_mₑ": 3.7, "electron_density_of_states_mass_mₑ": 8.8, "effective_density_of_conduction_states_at_300_K_per_cm3": 6.6e+20, "distance_to_the_next_conduction_band_of_its_spin_eV": 0.0, "distance_to_the_conduction_bottom_of_the_other_spin_eV": 1.07, "hole_mass_mₑ": 1.3, "hole_density_of_states_mass_mₑ": 1.2, "effective_density_of_valence_states_at_300_K_per_cm3": 3.3e+19, "distance_to_the_next_valence_band_of_its_spin_eV": 0.26, "distance_to_the_valence_top_of_the_other_spin_eV": 1.13}, "ground_state": {"method": "r²SCAN", "program": "dft", "energy_above_hull_meV_per_atom": 9, "magnetic_order": "ferromagnetic"}, "notes_on_the_results": {"notes": ["Spin–orbit coupling, which is left out, takes much of r²SCAN's gap, so the real masses may be far from these, and even several times lighter.", "Three bands of one spin meet at the conduction bottom, to within 5 meV.", "The gap of these bands, 0.39 eV, is well under HSE06's, 2.08, so their edges may be other states than the real ones, or have other shapes.", "The remaining notes are on the crystal's structure and ground state.", "The ground state's moments on plutonium are the spins alone, without the orbital moments that spin–orbit coupling brings. The real moments on plutonium, and their order, may be quite different, or they may vanish."]}, "run_times": {"this_property": ["r²SCAN single point with band energies, 6 runs (20 atoms, 256 k-points, spin-polarised): from 22 s (bands at 16 k-points) to 93 s (bands at 224 k-points) on 16 vCPUs, summing to 4.7 min.", "BoltzTraP2, band interpolation and Boltzmann transport (20 atoms, 10 bands, 296 irreducible k-points): 5 s on 4 vCPUs (AMD EPYC).", "Together these used 76 vCPU-minutes."]}}